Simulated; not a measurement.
{"formula": "CdMnIn4S8", "space_group": "P-4", "property": "band gap", "method": {"name": "HSE06, without phonons or spin–orbit coupling", "program": "dft", "known_error": "In our tests on eight chalcogenides of divalent manganese, HSE06 missed the measured gap by 0.3 eV on average, and was about 1 eV too narrow in the one oxide."}, "notes": ["Whether the gap is direct is judged in the zone of the magnetic cell, which is twice as large as the crystal's primitive cell and folds its bands.", "Excitations within a partly filled d shell can absorb light far below this gap.", "HSE06 with spin–orbit coupling isn't set up here for magnets.", "Spin–orbit coupling, which is left out, may change this gap.", "The remaining notes are on the crystal's structure and ground state.", "r²SCAN+rVV10 can choose the wrong magnetic order, or give one to a crystal that really has none."], "structure": {"cell": {"a": 5.612, "c": 11.108}, "sites": [["Cd", "1a", 0, 0, 0], ["Mn", "1d", 0.5, 0.5, 0.5], ["In", "1b", 0, 0, 0.5], ["In", "1c", 0.5, 0.5, 0], ["In", "2g", 0, 0.5, 0.252], ["S", "4h", 0.238, 0.2713, 0.8634], ["S", "4h", 0.2411, 0.7328, 0.6286]], "relaxed_in": "r²SCAN+rVV10", "starting_structure": "a calculated one, made by putting other elements into a structure from the Materials Project or the Crystallography Open Database and relaxing it with the learned potential PET-OMat"}, "values": {"band_gap_eV": 2.58, "gap_type": "direct", "least_direct_gap_eV": 2.58, "band_gap_with_spin_orbit_eV": null}, "ground_state": {"method": "r²SCAN+rVV10", "program": "dft", "energy_above_hull_meV_per_atom": 60, "band_gap_eV": 1.83, "magnetic_order": "antiferromagnetic"}, "run_times": {"this_property": ["HSE06 single point with band energies (28 atoms, 12 k-points, bands at 3 k-points, spin-polarised): 97 s on 32 vCPUs (Intel Xeon)."]}}